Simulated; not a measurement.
{"formula": "ScZr3Sn", "space_group": "P-1", "property": "orbital make-up of the electronic states", "method": {"name": "r²SCAN, with Löwdin's projections of the states", "program": "our DFT code", "known_error": "In our tests on 61 crystals, our DFT code and VASP agreed within 0.05 eV on a centre and 1 point on a share nine times in ten, but another choice of orbitals often changes a share by 10 to 60% of itself, and typically moves a centre by 0.1 eV, or by 0.3 for an early metal's d and 0.7 for a metal's p."}, "notes": ["Our DFT code projects the states on free atoms' orbitals, made orthogonal by Löwdin's method, and our own script averages over energy, so counts and shares are approximate.", "A shell's centre is the mean energy of the middle 80% of its filled states, over all its element's atoms, and its marks are the means around their 10% and 90% points. Its count includes its share of the bonds, so a formally empty shell has one too.", "Energies are from the Fermi level, and states are counted down to −17 eV. A shell may have gaps between its marks, so its centre is a mean and needn't be a level. Weight in a distant band can pull a mark far out, and the centre too.", "Densities of states are of both spins, and are converged to about 5%, except beside narrow peaks and in dips. Those at the Fermi level are averaged over about 0.1 eV, so beside a steep edge they take in its tail.", "The rest of the states lies in shells that aren't named, such as most elements' outer s, or in no orbital, as between the atoms. Most metals' empty p shells aren't projected on, so their neighbours' counts and shares take in part of that weight.", "The d shell of Sc is wide enough to take in part of the neighbours' states, so its weight in the filled states and at the Fermi level can be too high.", "These states are calculated without spin–orbit coupling, which would split Sn 5p."], "structure": {"cell": {"a": 5.655, "b": 5.94, "c": 8.343, "alpha": 92.43, "beta": 109.3, "gamma": 117.07}, "sites": [["Sc", "2i", 0.0105, 0.2464, 0.448], ["Zr", "2i", 0.2124, 0.7389, 0.9558], ["Zr", "2i", 0.3691, 0.7656, 0.3459], ["Zr", "2i", 0.3951, 0.2828, 0.2454], ["Sn", "2i", 0.1907, 0.2164, 0.8418]], "relaxed_in": "r²SCAN", "starting_structure": "a calculated one from the Alexandria database"}, "values": {"filled_shells": {"Sc 3d": {"electrons_per_atom": 1.8, "centre_eV": -1.24, "lower_mark_eV": -3.0, "upper_mark_eV": -0.2}, "Zr 4d": {"electrons_per_atom": 3.1, "centre_eV": -1.44, "lower_mark_eV": -3.4, "upper_mark_eV": -0.3}, "Sn 5s": {"electrons_per_atom": 1.3, "centre_eV": -8.02, "lower_mark_eV": -8.7, "upper_mark_eV": -5.6}, "Sn 5p": {"electrons_per_atom": 3.1, "centre_eV": -2.84, "lower_mark_eV": -4.3, "upper_mark_eV": -1.0}}, "states_at_the_fermi_level_per_eV_per_atom": 0.74, "mean_states_per_eV_per_atom_in_ranges_from_the_fermi_level": {"−1.5 to 0 eV": 1.03, "−0.3 to 0 eV": 0.87, "0 to 0.3 eV": 0.93, "0 to 1.5 eV": 1.09}, "shares_at_the_fermi_level_percent": {"Zr 4d": 65, "Sc 3d": 18, "Sn 5p": 7, "Sn 5s": 1, "the rest": 10}, "states_at_the_fermi_level_per_eV_per_atom_of_its_element": {"Sc 3d": 0.68, "Zr 4d": 0.79, "Sn 5s": 0.021, "Sn 5p": 0.25}}, "ground_state": {"method": "r²SCAN", "program": "our DFT code", "energy_above_hull_meV_per_atom": 104, "magnetic_order": "none"}, "notes_on_the_results": {"notes": ["Within 1.5 eV of the Fermi level the density of states, per eV and atom and averaged over about 0.1 eV, is highest (1.22) at +1.20 eV. Within 1.5 eV of the Fermi level it is lowest (0.74) at the Fermi level."]}, "run_times": {"this_property": ["Our DFT code, r²SCAN single point with density of states (10 atoms, 280 k-points, 1,638-point k-mesh for the density of states): 50 s on 16 vCPUs (AMD EPYC)."]}}